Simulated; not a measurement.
{"formula": "Rb3PrSm2Se6", "space_group": "C2/m", "property": "band gap", "method": {"name": "HSE06, without phonons or spin–orbit coupling", "program": "our DFT code", "known_error": "In our tests on six semiconductors with 4f electrons in the core, HSE06's gap was narrower than the measured one, mostly an edge of absorption, by 0.35 eV on average and by up to 0.6."}, "notes": ["HSE06's band edges were sought on its k-mesh, at points where the ground state's bands lie at or near their edges, and where its own levels pointed to a narrower gap. So a place that symmetry doesn't fix is usually taken from those bands, and is only rough.", "Real 4f levels can lie within the gap, and absorb light below it.", "Coordinates of k are in the reciprocal axes of the conventional cell.", "The remaining notes are on the crystal's structure and ground state.", "Pr and Sm are calculated as trivalent, with their 4f electrons held in the core, so those moments and levels are left out. Their PAW files are pslibrary's, regenerated with an added f projector that was set by agreement with VASP.", "Sm's empty 4f level may really lie below the conduction band, and narrow the gap."], "values": {"band_gap_eV": 2.65, "gap_type": "indirect", "valence_top_at": "Γ", "conduction_bottom_at": "zone-boundary point k = (0, 1, 0)", "least_direct_gap_eV": 3.08, "least_direct_gap_at": "near k = (0.5, 0.39, −0.47)"}, "structure": {"cell": {"a": 7.462, "b": 12.924, "c": 8.292, "beta": 107.46}, "sites": [["Rb", "2a", 0, 0, 0], ["Rb", "4g", 0, 0.3345, 0], ["Pr", "2d", 0, 0.5, 0.5], ["Sm", "4h", 0, 0.1668, 0.5], ["Se", "4i", 0.2289, 0, 0.7022], ["Se", "8j", 0.2368, 0.3308, 0.7027]], "relaxed_in": "r²SCAN+rVV10", "starting_structure": "a calculated one from the Alexandria database"}, "ground_state": {"method": "r²SCAN+rVV10", "program": "our DFT code", "energy_above_hull_meV_per_atom": 1, "band_gap_eV": 2.17, "magnetic_order_without_4f_moments": "none"}, "run_times": {"this_property": ["Our DFT code, HSE06 single point with band energies (12 atoms, 3×3×3 k-mesh, bands at 6 k-points): 4.2 min on 16 vCPUs (Intel Xeon)."]}}